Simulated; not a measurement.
{"formula": "Co2In9", "space_group": "P2_1/c", "property": "Bader charges", "method": {"name": "r²SCAN, with Bader's analysis of the density", "program": "our DFT code", "known_error": "In our tests on over 100 crystals, our DFT code's and VASP's mean charges of an element differed by 0.01 e in the median, and by about 0.3 e at most, in perchlorates, where our DFT code's match a calculation with all the electrons."}, "notes": ["Sites are numbered by element in the order of the structure's list, and are given only where an element's atoms differ by 0.05 e or more.", "A Bader charge is not an oxidation state: in a salt it's usually smaller, and in an alloy it also counts how the atoms share the space.", "Our own script averages the atoms' charges, and gives any maximum of the density on a bond between two like atoms of a non-metal or metalloid to those atoms.", "Electrons between the atoms, as in an electride, count as an atom's unless the density has a maximum there.", "The remaining notes are on the crystal's structure and ground state.", "r²SCAN puts the magnetic metals Cr, Fe and Co too low in energy beside many of their compounds, so one that has been made can seem unstable, most of all where that element is among its competing phases."], "values": {"mean_charges_e": {"Co": -0.48, "In": 0.11}, "charges_of_unlike_sites_e": {"In1": 0.15, "In2": 0.16, "In3": 0.08, "In4": 0.02, "In5": 0.14}, "mean_basin_volumes_Å3": {"Co": 15.3, "In": 22.4}}, "structure": {"cell": {"a": 6.946, "b": 6.958, "c": 9.611, "beta": 93.11}, "sites": [["Co", "4e", 0.258, 0.124, 0.8358], ["In", "2a", 0, 0, 0], ["In", "4e", 0.0815, 0.6981, 0.225], ["In", "4e", 0.22, 0.128, 0.5531], ["In", "4e", 0.3899, 0.6896, 0.4953], ["In", "4e", 0.4095, 0.0296, 0.2716]], "relaxed_in": "r²SCAN", "starting_structure": "a guess, made by putting other elements into another crystal's structure, and relaxing or resizing it with learned potentials"}, "ground_state": {"method": "r²SCAN", "program": "our DFT code", "energy_above_hull_meV_per_atom": 48, "magnetic_order": "none"}, "run_times": {"this_property": ["Our DFT code, r²SCAN single point with Bader charges (22 atoms, 200 k-points): 58 s on 16 vCPUs (Intel Xeon)."]}}